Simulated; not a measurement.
{"formula": "MgHg4Te5", "space_group": "I-4m2", "property": "relaxed structure and formation energy", "method": {"name": "r²SCAN+rVV10", "program": "our DFT code", "known_error": "On compounds with a large volume per atom in our tests, it missed measured formation enthalpies by 0.06 eV per atom and volumes by 1.7% on average. Its competing phases and elements may have used any of our builds. Put on one zero, their energies agreed within 0.13 meV per atom in nine of ten, but about one magnetic run in fifty ended in another state."}, "notes": ["A learned potential took the relaxation's first steps, and DFT finished it. No distortion of lower symmetry was looked for, except any that an order of spins or orbitals brings, so the crystal may be unstable against one.", "The hull is built from a list of measured and predicted phases of these elements, in the same method. Most of those were relaxed by a learned potential and then loosely by DFT, which in a few left the potential's cell as it was.", "A label such as Hg1 counts that element's sites, in the structure's order.", "The formation energy is relative to hcp Mg, solid Hg and trigonal Te.", "Our list of phases has no other structure of this formula, so none was compared.", "The relaxed crystal is itself among the listed phases, one from the Materials Project.", "With spin–orbit coupling a gap in r²SCAN+rVV10 is usually too narrow, so it needn't be nearer the real one than the gap without."], "caution": "Some of these results are doubtful; see the notes after them.", "structure": {"cell": {"a": 4.612, "c": 32.401}, "sites": [["Mg", "2a", 0, 0, 0], ["Hg", "4e", 0, 0, 0.1996], ["Hg", "4e", 0, 0, 0.401], ["Te", "2c", 0, 0.5, 0.25], ["Te", "4f", 0, 0.5, 0.0481], ["Te", "4f", 0, 0.5, 0.6493]], "relaxed_in": "r²SCAN+rVV10", "before_relaxation": {"source": "a calculated one from the Materials Project", "space_group": "I-4m2", "cell": {"a": 4.701, "c": 32.992}, "sites": [["Mg", "2a", 0, 0, 0], ["Hg", "4e", 0, 0, 0.1998], ["Hg", "4e", 0, 0, 0.4012], ["Te", "2c", 0, 0.5, 0.25], ["Te", "4f", 0, 0.5, 0.0477], ["Te", "4f", 0, 0.5, 0.6493]]}}, "values": {"formation_energy_eV_per_atom": -0.328, "energy_above_hull_meV_per_atom": 7, "cohesive_energy_eV_per_atom": 2.06, "band_gap_eV": 0.1, "gap_is_direct": true, "least_direct_gap_eV": 0.1, "density_g_per_cm3": 7.06, "volume_Å3_per_atom": 34.45, "magnetic_order": "none", "formation_energy_with_spin_orbit_eV_per_atom": -0.34, "band_gap_with_spin_orbit_eV": 0.0, "states_at_fermi_level_with_spin_orbit_per_eV_per_atom": 0.01, "dimensions_of_bonding": 3, "is_polar": false, "nearest_neighbours_Å": {"Mg–Te": 2.78, "Hg–Te": 2.82}, "neighbours": {"Mg": "4 Te at 2.78 Å [MgTe₄ tetrahedron]", "Hg1": "4 Te (2 at 2.82 and 2 at 2.83 Å) [HgTe₄ tetrahedron]", "Hg2": "4 Te (2 at 2.82 and 2 at 2.83 Å) [HgTe₄ tetrahedron]", "Te1": "4 Hg at 2.83 Å", "Te2": "2 Mg at 2.78 Å and 2 Hg at 2.83 Å", "Te3": "4 Hg at 2.82 Å"}, "lowest_mixture_of_other_formulas": [{"formula": "HgTe", "space_group": "F-43m", "share_of_atoms": 0.8, "formation_energy_eV_per_atom": -0.161, "structure_is_from": "the Materials Project"}, {"formula": "MgTe", "space_group": "P6_3mc", "share_of_atoms": 0.2, "formation_energy_eV_per_atom": -1.029, "structure_is_from": "the Materials Project"}], "energy_above_that_mixture_meV_per_atom": 7}, "notes_on_the_results": {"notes": ["The values with spin–orbit coupling rest on a further run, with no atom moved. All the others leave it out. In our tests on six compounds, our DFT code and VASP differed by 0.01 eV per atom on average in the coupling's effect on the formation energy. The states at the Fermi level that it has with the coupling are averaged over about 0.1 eV, and the mesh of k-points doesn't resolve so few.", "With a gap as narrow as this crystal's, r²SCAN+rVV10 can put the wrong valley lowest, as it does in Ge.", "Through its 4 Te, Mg shares corners with 4 Mg (Mg–Te–Mg 112°) and 8 Hg. Through its 4 Te, Hg1 shares corners with 12 Hg (Hg–Te–Hg 109 to 110°). Through its 4 Te, Hg2 shares corners with 4 Mg and 8 Hg (Hg–Te–Hg 109°).", "No moments survive from a start with parallel spins.", "The band gap is direct, at Γ.", "With spin–orbit coupling any gap is at most 0.05 eV.", "In r²SCAN+rVV10, a gap as narrow as this crystal's is often half the real one, or less."]}, "run_times": {"relaxation_and_ground_state": ["Our DFT code, r²SCAN+rVV10 single point, 6 runs (10 atoms): from 8 s (49 k-points, light settings) to 21 s (128 k-points) on 4 vCPUs, summing to 80 s.", "Our DFT code, r²SCAN+rVV10 relaxation (10 atoms, 128 k-points, 6 steps): 2.4 min on 4 vCPUs (AMD EPYC 7R43).", "Our DFT code, r²SCAN+rVV10 single point with band energies, 3 runs (10 atoms, 81 k-points): from 12 s (bands at 3 k-points) to 31 s (bands at 53 k-points) on 4 vCPUs, summing to 71 s.", "Our DFT code, r²SCAN+rVV10+SOC single point with band energies (10 atoms, 49 k-points, bands at 7 k-points): 55 s on 4 vCPUs (Intel Xeon 6975P-C).", "Our DFT code, r²SCAN+rVV10+SOC single point with density of states (10 atoms, 81 k-points, 648-point k-mesh for the density of states): 2.3 min on 16 vCPUs (AMD EPYC).", "Together these used 60 vCPU-minutes."]}}